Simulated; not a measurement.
{"formula": "Ca2Ir3CuGe4", "space_group": "P-4m2", "property": "Mössbauer parameters", "of": {"nucleus": "193Ir"}, "method": {"name": "r²SCAN", "program": "dft", "known_error": "These runs use's own PAW data, which differ from the ground state's."}, "notes": ["Spin–orbit coupling is left out, which can move the gradients at and beside Ir. In our tests it moved some heavy elements' by next to nothing, and Bi's in Bi₂Se₃ by over half."], "caution": "Some of these results are doubtful; see the notes after them.", "structure": {"cell": {"a": 4.207, "c": 10.141}, "sites": [["Ca", "2g", 0, 0.5, 0.2509], ["Ir", "1a", 0, 0, 0], ["Ir", "2g", 0, 0.5, 0.6293], ["Cu", "1b", 0.5, 0.5, 0], ["Ge", "1c", 0.5, 0.5, 0.5], ["Ge", "1d", 0, 0, 0.5], ["Ge", "2g", 0, 0.5, 0.8713]], "relaxed_in": "r²SCAN", "starting_structure": "a calculated one from the Alexandria database"}, "values": {"sites": {"Ir1": {"isomer_shift_mm_per_s": 0.2, "quadrupole_splitting_mm_per_s": 0.03}, "Ir2": {"isomer_shift_mm_per_s": 0.94, "quadrupole_splitting_mm_per_s": -1.42, "Vzz_1e21_V_per_m2": -9.14, "asymmetry": 0.23, "Vzz_axis": "along c (towards a neighbouring Ge)"}}, "mean_isomer_shift_mm_per_s": 0.69}, "ground_state": {"method": "r²SCAN", "program": "dft", "energy_above_hull_meV_per_atom": 82, "magnetic_order": "none"}, "notes_on_the_results": {"notes": ["The parameters are for atoms at rest. Velocities are for the γ ray of 73 keV. The splitting has the sign of eQVzz, for the ground level's tabulated quadrupole moment Q of +751 mb (Stone, IAEA, INDC(NDS)-0833, 2021). A site's number counts its element's sites in the structure's order.", "At Ir1, a coarser mesh of k-points changes the quadrupole splitting by 0.01 mm/s.", "So its gradient, in 10²¹ V/m², isn't given as a value: Vzz = +0.183 along c and η = 0.", "By Löwdin's projections in the DFT code, Ir1's d orbitals hold 8.16 electrons, and dxy + dx²−y² − (dxz + dyz)/2 − dz² is −0.17, with z along the axis of Vzz; Ir2's d orbitals hold 8.17 electrons, and dxy + dx²−y² − (dxz + dyz)/2 − dz² is 0.00, with z along the axis of Vzz. These counts move charge from anions to cations, so they compare only between sites with like neighbours, and to about 0.03 electron. A positive imbalance makes Vzz more positive, but uneven p orbitals, which aren't counted, often outweigh it.", "The isomer shift is against Ir metal, from the density at the nucleus by a straight line that is fitted to the measured shifts of 7 sites. So few sites make the known error itself unsure, and five of them are complex ions, which we calculated in salts of our own choice."]}, "run_times": {"this_property": ["r²SCAN single point with electric field gradients (10 atoms, 2,250 k-points): 3.4 min on 4 vCPUs (Intel Xeon).", "r²SCAN single point with electric field gradients on a coarser k-mesh as a check (10 atoms, 1,024 k-points): 76 s on 4 vCPUs (Intel Xeon).", "r²SCAN single point (10 atoms, 486 k-points): 58 s on 4 vCPUs (Intel Xeon).", "Together these used 22 vCPU-minutes."]}}